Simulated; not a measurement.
{"formula": "La2Cu2Al3", "space_group": "C2/m", "property": "orbital make-up of the electronic states", "method": {"name": "r²SCAN, with Löwdin's projections of the states", "program": "our DFT code", "known_error": "In our tests on 61 crystals, our DFT code and VASP agreed within 0.05 eV on a centre and 1 point on a share nine times in ten, but another choice of orbitals often changes a share by 10 to 60% of itself, and typically moves a centre by 0.1 eV, or by 0.3 for an early metal's d and 0.7 for a metal's p."}, "notes": ["Our DFT code projects the states on free atoms' orbitals, made orthogonal by Löwdin's method, and our own script averages over energy, so counts and shares are approximate.", "A shell's centre is the mean energy of the middle 80% of its filled states, over all its element's atoms, and its marks are the means around their 10% and 90% points. Its count includes its share of the bonds, so a formally empty shell has one too.", "Energies are from the Fermi level, and states are counted down to −12 eV, or −17 for La 5d and Al 3p. A shell may have gaps between its marks, so its centre is a mean and needn't be a level. Weight in a distant band can pull a mark far out, and the centre too.", "Densities of states are of both spins, and are converged to about 5%, except beside narrow peaks and in dips. Those at the Fermi level are averaged over about 0.1 eV, so beside a steep edge they take in its tail.", "The rest of the states lies in shells that aren't named, such as most elements' outer s, or in no orbital, as between the atoms. Most metals' empty p shells aren't projected on, so their neighbours' counts and shares take in part of that weight.", "The d shell of La is wide enough to take in part of the neighbours' states, so its weight in the filled states and at the Fermi level can be too high.", "The f shell of La is empty in the free atom, so its count is mixed in from other states, and its weight in the filled states and at the Fermi level depends much on the projection."], "structure": {"cell": {"a": 11.265, "b": 4.163, "c": 7.383, "beta": 123.11}, "sites": [["La", "4i", 0.3724, 0, 0.2355], ["Cu", "4i", 0.3655, 0, 0.8014], ["Al", "2a", 0, 0, 0], ["Al", "4i", 0.1552, 0, 0.4324]], "relaxed_in": "r²SCAN", "starting_structure": "a calculated one from the Alexandria database"}, "values": {"filled_shells": {"La 5d": {"electrons_per_atom": 2.3, "centre_eV": -1.7, "lower_mark_eV": -5.3, "upper_mark_eV": -0.2}, "La 4f": {"electrons_per_atom": 0.1, "centre_eV": -1.44, "lower_mark_eV": -4.1, "upper_mark_eV": -0.2}, "Cu 3d": {"electrons_per_atom": 9.7, "centre_eV": -3.58, "lower_mark_eV": -4.3, "upper_mark_eV": -2.8}, "Al 3p": {"electrons_per_atom": 2.3, "centre_eV": -2.8, "lower_mark_eV": -6.5, "upper_mark_eV": -0.6}}, "states_at_the_fermi_level_per_eV_per_atom": 0.53, "mean_states_per_eV_per_atom_in_ranges_from_the_fermi_level": {"−1.5 to 0 eV": 0.6, "−0.3 to 0 eV": 0.59, "0 to 0.3 eV": 0.46, "0 to 1.5 eV": 0.58}, "shares_at_the_fermi_level_percent": {"La 5d": 53, "Al 3p": 26, "Cu 3d": 5, "La 4f": 5, "the rest": 11}, "states_at_the_fermi_level_per_eV_per_atom_of_its_element": {"La 5d": 0.99, "La 4f": 0.089, "Cu 3d": 0.092, "Al 3p": 0.32}}, "ground_state": {"method": "r²SCAN", "program": "our DFT code", "energy_above_hull_meV_per_atom": 33, "magnetic_order": "none"}, "notes_on_the_results": {"notes": ["Within 1.5 eV of the Fermi level the density of states, per eV and atom and averaged over about 0.1 eV, is highest (0.86) at the upper end of that range. Within 1.5 eV of the Fermi level it is lowest (0.45) at +0.15 eV."]}, "run_times": {"this_property": ["Our DFT code, r²SCAN single point with density of states (7 atoms, 10×10×10 k-mesh, 18×18×18 k-mesh for the density of states): 55 s on 16 vCPUs (AMD EPYC)."]}}